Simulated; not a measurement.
{"molecule": "La(CF3)2", "what": "The cross section and rate for the ionisation of bis(trifluoromethyl)lanthanum by electrons, with its polarisability, in the gas", "formula": "C2F6La", "ligands": {"CF3": "trifluoromethyl"}, "about": "Each species is calculated as one molecule in vacuum, in its lowest form found. Molecules are chosen to fill series, and some have never been made.", "note": "La(CF3)2 has 2 further La–F contacts at a bonding distance (2.42, 2.43 Å).", "series": ["The ions of M(CF3)2, in the gas", "The ions of LaX2, in the gas"], "method": {"structure": "The lowest form found of the neutral, a doublet, from starts that the learned potential OrbMol-v2 proposed. It was relaxed in ωB97X-D3(BJ), in PySCF.", "cross_section": "The binary-encounter-Bethe (BEB) model of Kim and Rudd (Phys. Rev. A 50, 3954), a formula with no fitted constant, on the binding and kinetic energies of Hartree–Fock orbitals from PySCF 2.15.1. Those are in def2-TZVP. The level with the largest share (100%) of the orbital that ωB97X-D3(BJ)'s ion lacks is moved to ωB97M-V's vertical ionisation energy, as is any that lies above that, and the others keep Hartree–Fock's energies, which are often too deep. The rates depend strongly on those levels, so they're rougher than the peak. It's the total over all the ions that a collision gives, but leaves out excitation followed by autoionisation. Orbitals of like energies are listed together. Atoms beyond Ne have that basis uncontracted, and SBKJC core potentials, after Huo and Kim (Chem. Phys. Lett. 319, 576). Ionisation from those cores is left out.", "on_G₀W₀'s_levels": "The same sum, on ωB97X-D3(BJ)'s orbitals in that basis, with their binding energies from PySCF's G₀W₀ (density-fitted, by analytic continuation), and with no level moved. Each estimates a band of the photoelectron spectrum, without spin–orbit coupling, though beyond about 20 eV a real band often breaks up into satellites. Levels that DFT puts deeper than 40 eV only keep DFT's energies, and are marked so. A level's make-up is Löwdin's, in the free atoms' orbitals. Each spin has levels of its own, which only roughly stand for the ion's multiplets.", "dipole_and_polarisability": "ωB97M-V without its VV10 term, in PySCF, with all electrons in x2c-TZVPPall and diffuse functions. The polarisability is the electronic part alone, from the dipole in small static fields."}, "checks_against_measurements": ["On 1 measured peak cross section of a transition metal's compound, BEB on Hartree–Fock's levels is off by 0.30 Å² (2.0%), but that is too few to judge. BEB on G₀W₀'s levels is off by 9.7%.", "The rates, and the cross sections away from the peak, aren't checked.", "On 23 measured first photoelectron bands of transition metals' compounds (mostly closed shells), G₀W₀ is off by a mean of 0.25 eV (2.6%) and at most 0.7 eV, which passes the limit of 5% that was set beforehand. Their deeper levels aren't checked.", "On 16 measured polarisabilities (of hydrides, halides, three metallocenes and OsO4), ωB97M-V is off by a mean of 0.31 Å³ (3.6%), which passes the limit of 6% that was set beforehand, as do its trends. It had no case like this one, so this counts as unchecked."], "vertical_ionisation_energy_eV": {"ωB97M-V": 6.01, "PBE0-D3(BJ)": 6.12, "r²SCAN-D4": 6.1, "B2GP-PLYP-D3(BJ)": 6.11}, "Hartree–Fock_orbitals_[binding_eV,kinetic_eV,electrons]": [[6.3, 14.0, 1, "moved to the ionisation energy"], [11.9, 60.0, 4], [17.0, 87.7, 8], [17.6, 82.2, 2], [17.8, 92.2, 4], [18.3, 80.5, 2], [18.7, 84.7, 4], [20.7, 72.2, 4], [21.3, 75.1, 8], [25.3, 78.1, 4], [28.0, 24.9, 1], [28.8, 28.8, 2], [29.0, 24.8, 3], [42.4, 103.7, 4], [44.3, 106.0, 4], [46.3, 94.4, 4], [49.5, 17.6, 2], [311.5, 436.6, 4], [716.1, 1013.4, 12]], "BEB_cross_section_Å²": {"8 eV": 0.732, "10 eV": 1.34, "12 eV": 1.8, "15 eV": 2.61, "20 eV": 3.97, "30 eV": 7.36, "50 eV": 11.4, "70 eV": 13.0, "100 eV": 13.6, "200 eV": 12.1, "500 eV": 7.83, "1000 eV": 4.96}, "its_peak": {"eV": 102, "Å²": 13.6}, "BEB_rate_coefficient_for_Maxwellian_electrons_m³_per_s": {"kT = 2 eV": {"value": 1.6e-15, "with_the_methods'_highest_and_lowest_ionisation_energies": [1.4e-15, 1.6e-15]}, "kT = 3 eV": {"value": 5.9e-15, "with_the_methods'_highest_and_lowest_ionisation_energies": [5.5e-15, 5.9e-15]}, "kT = 5 eV": {"value": 2.2e-14, "with_the_methods'_highest_and_lowest_ionisation_energies": [2.1e-14, 2.2e-14]}, "kT = 10 eV": {"value": 8.5e-14, "with_the_methods'_highest_and_lowest_ionisation_energies": [8.4e-14, 8.5e-14]}}, "on_G₀W₀'s_levels": {"G₀W₀_levels_[binding_eV,kinetic_eV,electrons,make-up]": [[6.1, 14.7, 1, "57% La 5d, 39% La 6s"], [10.6, 63.6, 4, "36% F 2p, 29% C 2p"], [14.5, 90.6, 6, "98% F 2p"], [14.9, 88.7, 2, "96% F 2p"], [15.4, 90.2, 6, "97% F 2p"], [15.8, 82.0, 2, "95% F 2p"], [16.2, 84.5, 4, "98% F 2p"], [18.1, 68.4, 4, "75% F 2p"], [18.7, 70.3, 4, "76% F 2p"], [19.4, 80.7, 4, "79% F 2p"], [22.6, 82.2, 4, "60% F 2p"], [25.9, 24.7, 1, "99% La 5p"], [26.3, 29.9, 2, "89% La 5p"], [26.6, 24.3, 3, "96% La 5p"], [36.0, 103.9, 4, "88% F 2s"], [37.8, 106.8, 4, "83% F 2s"], [39.9, 93.2, 4, "71% F 2s"], [44.6, 17.4, 2, "97% La 5s", "DFT's"], [284.9, 435.9, 4, "100% C 1s", "DFT's"], [674.3, 1012.8, 12, "100% F 1s", "DFT's"]], "BEB_cross_section_Å²": {"8 eV": 0.673, "10 eV": 1.26, "12 eV": 1.91, "15 eV": 2.84, "20 eV": 5.15, "30 eV": 9.46, "50 eV": 14.1, "70 eV": 15.8, "100 eV": 16.3, "200 eV": 14.3, "500 eV": 9.12, "1000 eV": 5.74}, "its_peak": {"eV": 96, "Å²": 16.3}, "BEB_rate_coefficient_for_Maxwellian_electrons_m³_per_s": {"kT = 2 eV": 1.5e-15, "kT = 3 eV": 6.2e-15, "kT = 5 eV": 2.5e-14, "kT = 10 eV": 1.1e-13}, "agreement": "Its first level, at 6.07 eV, is 1% above ωB97M-V's vertical ionisation energy. Its peak is 20% above that on Hartree–Fock's levels, and its rate at kT = 3 eV is 5% above theirs."}, "in_ωB97M-V": {"dipole_moment_D": 3.75, "mean_polarisability_Å³": 18.7}, "atoms_in_ωB97X-D3(BJ)_Å": "La 0.000 0.000 0.000; F -1.381 1.846 -0.752; C -0.382 1.541 -2.022; F 0.167 2.737 -2.198; F -1.262 1.385 -3.002; F 1.310 -1.920 0.682; C 2.081 -1.358 -0.665; F 3.317 -1.222 -0.206; F 2.079 -2.449 -1.421", "run_times": ["ωB97X-D3(BJ) relaxations of a neutral species, with its vibrations, and its single points in four functionals and with spin–orbit coupling, and its ions at that structure, its Hartree–Fock orbitals and its dipole in small fields, in PySCF (9 atoms): 2,043 s on 8 vCPUs (Intel Xeon).", "ωB97X-D3(BJ) single points of a neutral and its cation, with the neutral's Hartree–Fock orbitals and G0W0 levels, in PySCF (9 atoms): 190 s on 8 vCPUs (AMD EPYC)."]}